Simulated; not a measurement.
{"formula": "ZrTi2InC", "space_group": "P4/mmm", "property": "magnetic moments under pressure", "method": {"name": "r²SCAN, from cells of slightly less and more volume with the shape and atoms relaxed, at 0 K", "program": "dft", "known_error": "In our tests of r²SCAN on three strongly magnetic metals, the net moment's fall with pressure was within 12% of the measured one in two of them, but three times too small in YFe₂, and in 29 crystals whose d ln m/d ln V was 1 or more, another meta-GGA found no magnetic order in half, and typically differed by a factor of two in the rest."}, "caution": "The crystal's structure or ground state is in some doubt; see the notes after the results.", "structure": {"cell": {"a": 4.25, "c": 4.585}, "sites": [["Zr", "1a", 0, 0, 0], ["Ti", "2e", 0, 0.5, 0.5], ["In", "1c", 0.5, 0.5, 0], ["C", "1b", 0, 0, 0.5]], "relaxed_in": "r²SCAN", "starting_structure": "a calculated one from the Alexandria database"}, "values": {"log_moment_slope_with_log_volume": 1.97, "hydrostatic_bulk_modulus_GPa": 146}, "ground_state": {"method": "r²SCAN", "program": "dft", "energy_above_hull_meV_per_atom": 27, "magnetic_order": "ferromagnetic", "kind_of_order_is_decided_in_this_method": false}, "notes_on_the_results": {"notes": ["With 2% less and more volume (steps of 0.02 in ln V), and the shape and atoms relaxed, in the same magnetic order, the pressure changes by +3.03 and −2.79 GPa, which is a bulk modulus of 146 GPa. Each 1% of volume changes a by 0.33% and c by 0.35%.", "The integral of the spin density's size, which is 0.26 μB per atom, changes by −4.01% when squeezed and by +3.88% when stretched, so d ln m/d ln V is 1.97. The net moment changes by −0.037 and +0.035 μB per formula unit.", "The remaining notes are on the crystal's structure and ground state.", "The magnetic order is undecided, since the lowest states are too close to rank with confidence. DFT often gives a metal weak moments that the real one lacks, so this one's may not be real."]}, "run_times": {"this_property": ["r²SCAN relaxation in a fixed cell, 5 runs (5 atoms, 1,008 k-points, spin-polarised, 1 step): 8 to 15 s each on 16 vCPUs, summing to 50 s."]}}